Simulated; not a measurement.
{"formula": "SnTeSe", "space_group": "Pnma", "property": "electric field gradients and quadrupole couplings", "method": {"name": "r²SCAN+rVV10", "program": "dft", "known_error": "In our tests on 74 crystals, 83 quadrupole couplings of various elements lay typically 10% from the measured ones, and within 25% four times in five, though small ones can be far off."}, "notes": ["The gradients are for atoms at rest. Vzz is the tensor's principal value of largest size.", "Spin–orbit coupling is left out, which can move the gradients at and beside Sn and Te. In our tests it moved some heavy elements' by next to nothing, and Bi's in Bi₂Se₃ by over half."], "caution": "Some of these results are doubtful; see the notes after them.", "structure": {"cell": {"a": 16.053, "b": 4.051, "c": 5.883}, "sites": [["Sn", "4c", 0.186, 0.25, 0.1432], ["Te", "4c", 0.4586, 0.25, 0.6414], ["Se", "4c", 0.1972, 0.25, 0.6793]], "relaxed_in": "r²SCAN+rVV10", "starting_structure": "a calculated one from the Alexandria database"}, "values": {"sites": {"Sn": {"Vzz_1e21_V_per_m2": 7.57, "asymmetry": 0.79}, "Te": {"Vzz_1e21_V_per_m2": -63.8, "asymmetry": 0.07}, "Se": {"Vzz_1e21_V_per_m2": -6.6, "asymmetry": 0.56, "Vzz_axis": "at 76° to its shortest bond (to Sn)"}}}, "ground_state": {"method": "r²SCAN+rVV10", "program": "dft", "energy_above_hull_meV_per_atom": 85, "magnetic_order": "none"}, "notes_on_the_results": {"notes": ["By Löwdin's projections, Se's p orbital along the axis of Vzz holds 1.57 electrons, and the two across it 1.45 each on average. These counts move charge from anions to cations, so they compare only between sites with like neighbours, and to about 0.03 electron. In our tests an imbalance of under 0.2 electron followed the gradient poorly.", "At Sn and Te, a coarser mesh of k-points may change the gradient by up to a quarter, or by 0.04 × 10²¹ V/m² where it is small."]}, "run_times": {"this_property": ["r²SCAN+rVV10 single point with electric field gradients, 2 runs (12 atoms): 15 s (252 k-points) and 19 s (480 k-points) on 16 vCPUs (AMD EPYC).", "r²SCAN+rVV10 single point (12 atoms, 252 k-points): 25 s on 16 vCPUs (Intel Xeon).", "Together these used 16 vCPU-minutes."]}}